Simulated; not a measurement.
{"formula": "SrAl2Si2O8", "space_group": "P-3c1", "property": "electronic permittivity and Born charges", "method": {"name": "HSE06 perturbation theory, with the ions held, on the structure from r²SCAN", "program": "dft", "known_error": "In our tests of HSE06 on 19 crystals without moments, the electronic permittivity was typically 2% from the measured one, and at worst 35% too low."}, "notes": ["The indices and the reflectance, at normal incidence, hold well below the gap and above the vibrations, and the polarisability is by Clausius and Mossotti's relation. A single permittivity is a mean over directions, and the single index and the reflectance follow from the mean electronic permittivity. The principal indices are listed lowest first, and the birefringence is their spread.", "Tensors have x along a and y in the plane of a and b, and a Born tensor is that of the atom at its site's listed position, with a row for each direction of the field. An element's sites are numbered in the structure's order.", "The structure's stability wasn't tested in HSE06.", "The remaining notes are on the crystal's structure and ground state.", "The gap in r²SCAN is typically 20 to 30% too narrow, by our tests."], "values": {"electronic_permittivity": 2.42, "refractive_index": 1.56, "principal_refractive_indices": [1.554, 1.554, 1.56], "birefringence": 0.006, "reflectance_below_the_gap": 0.047, "electronic_polarisability_Å3_per_formula_unit": 13.6, "electronic_permittivity_tensor": [[2.42, 0, 0], [0, 2.42, 0], [0, 0, 2.43]], "born_charges_e": [{"site": "Sr", "mean": 2.51, "tensor": [[2.51, -0.03, 0], [0.03, 2.51, 0], [0, 0, 2.53]]}, {"site": "Al", "mean": 2.67, "tensor": [[2.65, 0.06, 0], [-0.06, 2.65, 0], [0, 0, 2.71]]}, {"site": "Si", "mean": 3.05, "tensor": [[3.03, 0.02, 0], [-0.02, 3.03, 0], [0, 0, 3.11]]}, {"site": "O1", "mean": -1.7, "tensor": [[-1.18, 0.01, 0], [-0.01, -1.18, 0], [0, 0, -2.73]]}, {"site": "O2", "mean": -1.76, "tensor": [[-2.05, -0.42, -0.05], [-0.43, -1.78, 0.29], [-0.07, 0.3, -1.45]]}]}, "measured": ["Measured on SrAl2(SiO4)2 (C2/c): refractive index 1.5741 (at 589 nm, least principal value, immersion).", "Measured on SrAl2(SiO4)2 (C2/c): refractive index 1.5871 (at 589 nm, greatest principal value, immersion)."], "structure": {"cell": {"a": 5.195, "c": 15.22}, "sites": [["Sr", "2b", 0, 0, 0], ["Al", "4d", "1/3", "2/3", 0.1446], ["Si", "4d", "1/3", "2/3", 0.3606], ["O", "4d", "1/3", "2/3", 0.2565], ["O", "12g", 0.0124, 0.41, 0.3993]], "relaxed_in": "r²SCAN", "starting_structure": "a calculated one from the Materials Project"}, "ground_state": {"method": "r²SCAN", "program": "dft", "energy_above_hull_meV_per_atom": 8, "magnetic_order": "none"}, "notes_on_the_results": {"notes": ["The remaining notes are on the crystal's structure and ground state.", "The crystal lies 8 meV per atom above another structure of this formula, one from OQMD in space group P2_1/c."]}, "run_times": {"this_property": ["HSE06 single point (26 atoms, 9 k-points): 11 s on 16 vCPUs (Intel Xeon).", "HSE06 DFPT permittivity and Born charges with their ground state (26 atoms, 9 k-points, further k-points of its own for the field's response): 59 s on 16 vCPUs (Intel Xeon).", "Together these used 19 vCPU-minutes."]}}